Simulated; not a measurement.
{"formula": "MoNiPd", "space_group": "Imm2", "property": "orbital make-up of the electronic states", "method": {"name": "r²SCAN, with Löwdin's projections of the states", "program": "our DFT code", "known_error": "In our tests on 61 crystals, our DFT code and VASP agreed within 0.05 eV on a centre and 1 point on a share nine times in ten, but another choice of orbitals often changes a share by 10 to 60% of itself, and typically moves a centre by 0.1 eV, or by 0.3 for an early metal's d and 0.7 for a metal's p."}, "notes": ["Our DFT code projects the states on free atoms' orbitals, made orthogonal by Löwdin's method, and our own script averages over energy, so counts and shares are approximate.", "A shell's centre is the mean energy of the middle 80% of its filled states, over all its element's atoms, and its marks are the means around their 10% and 90% points. Its count includes its share of the bonds, so a formally empty shell has one too.", "Energies are from the Fermi level, and states are counted down to −12 eV, or −17 for Mo 4d. A shell may have gaps between its marks, so its centre is a mean and needn't be a level. Weight in a distant band can pull a mark far out, and the centre too.", "Densities of states are of both spins, and are converged to about 5%, except beside narrow peaks and in dips. Those at the Fermi level are averaged over about 0.1 eV, so beside a steep edge they take in its tail.", "The rest of the states lies in shells that aren't named, such as most elements' outer s, or in no orbital, as between the atoms. Most metals' empty p shells aren't projected on, so their neighbours' counts and shares take in part of that weight."], "values": {"filled_shells": {"Mo 4d": {"electrons_per_atom": 5.2, "centre_eV": -2.94, "lower_mark_eV": -5.5, "upper_mark_eV": -0.6}, "Ni 3d": {"electrons_per_atom": 8.8, "centre_eV": -1.96, "lower_mark_eV": -3.8, "upper_mark_eV": -0.8}, "Pd 4d": {"electrons_per_atom": 9.1, "centre_eV": -4.05, "lower_mark_eV": -5.6, "upper_mark_eV": -1.6}}, "states_at_the_fermi_level_per_eV_per_atom": 0.67, "mean_states_per_eV_per_atom_in_ranges_from_the_fermi_level": {"−1.5 to 0 eV": 1.2, "−0.3 to 0 eV": 0.71, "0 to 0.3 eV": 0.6, "0 to 1.5 eV": 0.88}, "shares_at_the_fermi_level_percent": {"Mo 4d": 47, "Ni 3d": 28, "Pd 4d": 14, "the rest": 10}, "states_at_the_fermi_level_per_eV_per_atom_of_its_element": {"Mo 4d": 0.94, "Ni 3d": 0.56, "Pd 4d": 0.29}}, "structure": {"cell": {"a": 2.684, "b": 3.753, "c": 8.031}, "sites": [["Mo", "2a", 0, 0, 0], ["Ni", "2a", 0, 0, 0.3442], ["Pd", "2a", 0, 0, 0.6764]], "relaxed_in": "r²SCAN", "starting_structure": "a calculated one from the Open Quantum Materials Database"}, "ground_state": {"method": "r²SCAN", "program": "our DFT code", "energy_above_hull_meV_per_atom": 48, "magnetic_order": "none"}, "notes_on_the_results": {"notes": ["Within 1.5 eV of the Fermi level the density of states, per eV and atom and averaged over about 0.1 eV, is highest (2.21) at −1.30 eV. Within 1.5 eV of the Fermi level it is lowest (0.57) at +0.25 eV."]}, "run_times": {"this_property": ["Our DFT code, r²SCAN single point with density of states (3 atoms, 14×14×14 k-mesh, 26×26×26 k-mesh for the density of states): 27 s on 16 vCPUs (AMD EPYC)."]}}